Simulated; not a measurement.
{"material": "amorphous B₀.₈Mg₀.₂O₁.₄ on InAs", "family": "amorphous insulators on silicon, germanium and other cubic channels", "design": {"channel": "InAs", "host": "B", "guest": "Mg", "share": 0.2, "nitrogen": 0}, "what": "one cell of amorphous B₀.₈Mg₀.₂O₁.₄", "formula": "Mg11B44O77", "method": "Quenched from the melt with the learned potential PET-MAD, which also gave the vibrations, and relaxed with its cell in r²SCAN (our DFT code). The gap with vibrations is from one snapshot, so its difference from the gap at rest is noisy. A gap is at Γ. It passes over one filled level for every 20 anions, and up to as many empty ones that are spread over fewer than ten atoms. The optical permittivity is from r²SCAN in VASP.", "check_against_measurements": {"summary": "This method failed its check, against internal photoemission from one group on 12 channels and photoemission from seven groups on silicon. Between channels, a change in the insulator's conduction edge over the channel's valence edge was 0.68 eV off (root mean square), where 0.5 was allowed and predicting no change gives 0.70. A change of insulator was 0.69 eV off for electrons, against 0.64, and 0.87 for holes, against 0.92. Without silica, both were about twice as far off as predicting no change. Against internal photoemission, the conduction edges of insulators other than silica lay 0.5 eV too low on silicon, on average, and 0.5 eV too high on germanium. Barriers for holes were 0.7 eV too high on average, and Al₂O₃'s and HfO₂'s on silicon 0.9 to 2.3 eV too high. Nine of the alloy channels weren't compared, SiGe among them. The channel's gap, which the barrier for electrons subtracts, is unchecked, as are the density, the permittivity and the bonds.", "properties": {}}, "caveats": ["By our own rule, a cell is partly crystallised if its cations' strongest Bragg peak is over half a perfect crystal's. Glassy ones have 0.15 to 0.4 of it, and some lie between.", "The hybrid's gaps of these glasses can miss those of real films by about 2 eV either way. Silica's is 9.9 eV against a measured 8.9 (Afanas'ev and Stesmans, 2000)."], "quench_ps": 15.0, "partly_crystallised": false, "density_g_cm3": 1.874, "optical_permittivity_zz": 2.146, "gap_ev": {"r2scan": 5.302, "hse06": 6.343, "dielectric_dependent_pbe0": 9.215, "dielectric_dependent_pbe0_with_vibrations": 8.828}, "cations": {"B": {"anions_around": 3.068, "median_bond_angstrom": 1.373}, "Mg": {"anions_around": 4.818, "median_bond_angstrom": 2.039}}, "largest_force_left_ev_angstrom": 0.047, "structure_from_learned_potential": {"lattice_angstrom": [[12.079, 0.0, 0.0], [0.0, 12.079, 0.0], [0.0, 0.0, 12.079]], "sites_fractional": [["O", 0.0765, 0.8707, 0.5355], ["B", 0.5756, 0.022, 0.2712], ["B", 0.2607, 0.8752, 0.1038], ["Mg", 0.3202, 0.3167, 0.5211], ["O", 0.6855, 0.4363, 0.7118], ["O", 0.2559, 0.5012, 0.3188], ["O", 0.8005, 0.5354, 0.5861], ["O", 0.2097, 0.2278, 0.4227], ["B", 0.5206, 0.0618, 0.6916], ["O", 0.407, 0.4049, 0.4134], ["B", 0.178, 0.7954, 0.9348], ["O", 0.7466, 0.1473, 0.0536], ["O", 0.8202, 0.9415, 0.2092], ["Mg", 0.3939, 0.9948, 0.894], ["O", 0.1448, 0.8822, 0.8778], ["O", 0.9258, 0.5781, 0.3814], ["O", 0.7916, 0.1771, 0.4314], ["Mg", 0.3217, 0.9955, 0.3146], ["B", 0.3591, 0.4604, 0.3276], ["O", 0.7322, 0.5949, 0.3424], ["O", 0.2648, 0.4168, 0.6408], ["O", 0.6107, 0.3971, 0.3364], ["Mg", 0.6696, 0.8311, 0.5397], ["O", 0.7299, 0.0757, 0.8741], ["O", 0.0084, 0.7551, 0.3915], ["B", 0.259, 0.5976, 0.2509], ["O", 0.01, 0.3531, 0.2788], ["O", 0.4354, 0.7478, 0.2228], ["B", 0.2494, 0.5258, 0.6464], ["B", 0.5391, 0.7984, 0.2455], ["B", 0.043, 0.0447, 0.3519], ["B", 0.4172, 0.8149, 0.4773], ["O", 0.7417, 0.7853, 0.3915], ["O", 0.4765, 0.3503, 0.9678], ["B", 0.4664, 0.1779, 0.3608], ["O", 0.6037, 0.0749, 0.1681], ["B", 0.6973, 0.1346, 0.1547], ["B", 0.2921, 0.7178, 0.6155], ["O", 0.2422, 0.744, 0.716], ["B", 0.0489, 0.4104, 0.194], ["O", 0.0042, 0.6585, 0.0322], ["O", 0.8198, 0.0286, 0.7136], ["B", 0.7348, 0.7298, 0.7634], ["B", 0.4991, 0.3736, 0.3228], ["B", 0.6495, 0.461, 0.8143], ["O", 0.3645, 0.4899, 0.8855], ["O", 0.7491, 0.1849, 0.2445], ["Mg", 0.4507, 0.5968, 0.1526], ["O", 0.657, 0.3787, 0.8919], ["B", 0.027, 0.8574, 0.4359], ["O", 0.4418, 0.4595, 0.2464], ["O", 0.9102, 0.6906, 0.5459], ["O", 0.0034, 0.1357, 0.3061], ["B", 0.0478, 0.9534, 0.6106], ["O", 0.4396, 0.1986, 0.4701], ["B", 0.8234, 0.5335, 0.3655], ["Mg", 0.1513, 0.5915, 0.0355], ["B", 0.1757, 0.3638, 0.032], ["B", 0.7016, 0.7041, 0.3281], ["B", 0.3158, 0.2224, 0.9437], ["O", 0.7964, 0.8334, 0.0339], ["B", 0.9512, 0.5807, 0.0973], ["O", 0.5543, 0.9063, 0.252], ["O", 0.9859, 0.9462, 0.3723], ["O", 0.604, 0.5629, 0.8352], ["O", 0.183, 0.6868, 0.8921], ["O", 0.5094, 0.543, 0.0076], ["O", 0.1568, 0.0395, 0.3796], ["O", 0.3032, 0.9648, 0.0473], ["B", 0.6909, 0.1401, 0.9557], ["B", 0.7225, 0.0458, 0.7656], ["O", 0.1487, 0.4412, 0.9585], ["O", 0.302, 0.0619, 0.4926], ["O", 0.4699, 0.0698, 0.3217], ["O", 0.7884, 0.9426, 0.5358], ["B", 0.5785, 0.3106, 0.9373], ["O", 0.2671, 0.1107, 0.1809], ["O", 0.3589, 0.1299, 0.9927], ["O", 0.2636, 0.6929, 0.3089], ["O", 0.4826, 0.2625, 0.2899], ["O", 0.7431, 0.7162, 0.644], ["O", 0.8429, 0.5702, 0.0954], ["O", 0.5708, 0.7188, 0.9517], ["O", 0.595, 0.2009, 0.9457], ["O", 0.2692, 0.0111, 0.797], ["B", 0.3931, 0.1171, 0.5482], ["O", 0.1018, 0.9627, 0.7066], ["B", 0.948, 0.6727, 0.4396], ["O", 0.1345, 0.3488, 0.1384], ["B", 0.1773, 0.9529, 0.7896], ["B", 0.5647, 0.6107, 0.9307], ["O", 0.8071, 0.6834, 0.8286], ["O", 0.6261, 0.031, 0.7076], ["O", 0.2086, 0.7943, 0.045], ["O", 0.315, 0.2413, 0.8289], ["B", 0.3322, 0.7844, 0.2831], ["O", 0.032, 0.5143, 0.1551], ["O", 0.2541, 0.2859, 0.009], ["O", 0.4585, 0.1141, 0.7763], ["O", 0.2898, 0.6079, 0.5803], ["O", 0.1907, 0.5576, 0.7447], ["Mg", 0.8478, 0.6913, 0.9806], ["B", 0.2035, 0.664, 0.783], ["B", 0.8509, 0.9986, 0.608], ["O", 0.4729, 0.0446, 0.5927], ["B", 0.3651, 0.1742, 0.7463], ["O", 0.2748, 0.8709, 0.2143], ["B", 0.8076, 0.8884, 0.121], ["B", 0.7152, 0.4635, 0.6077], ["B", 0.7301, 0.137, 0.3513], ["O", 0.3427, 0.193, 0.6379], ["O", 0.6626, 0.4116, 0.5232], ["O", 0.3623, 0.849, 0.3794], ["B", 0.2188, 0.1182, 0.4403], ["B", 0.5742, 0.8084, 0.8738], ["O", 0.279, 0.5872, 0.1411], ["O", 0.6191, 0.7162, 0.2488], ["B", 0.6885, 0.4091, 0.4127], ["O", 0.8011, 0.4205, 0.3789], ["Mg", 0.1365, 0.2302, 0.2667], ["Mg", 0.8034, 0.935, 0.3698], ["Mg", 0.2445, 0.4119, 0.8197], ["O", 0.6647, 0.0419, 0.3551], ["B", 0.8201, 0.6453, 0.596], ["B", 0.4446, 0.4592, 0.9499], ["O", 0.6474, 0.8004, 0.7858], ["O", 0.5036, 0.8894, 0.8851], ["Mg", 0.8875, 0.2627, 0.3308], ["B", 0.3064, 0.0758, 0.0854], ["O", 0.962, 0.0222, 0.5855], ["O", 0.3439, 0.7985, 0.5644], ["O", 0.5241, 0.8039, 0.4872]]}, "structure_after_r2scan": {"lattice_angstrom": [[12.036, -0.003, -0.099], [-0.003, 12.328, -0.223], [-0.099, -0.223, 11.799]], "sites_fractional": [["O", 0.0727, 0.8747, 0.5302], ["B", 0.5751, 0.0226, 0.2666], ["B", 0.2588, 0.8851, 0.1073], ["Mg", 0.3158, 0.3153, 0.5178], ["O", 0.7185, 0.4351, 0.7288], ["O", 0.2558, 0.514, 0.3196], ["O", 0.8137, 0.5417, 0.5977], ["O", 0.2015, 0.2276, 0.4227], ["B", 0.5236, 0.0537, 0.6817], ["O", 0.3969, 0.4035, 0.4104], ["B", 0.177, 0.7959, 0.9334], ["O", 0.7479, 0.147, 0.0537], ["O", 0.8149, 0.9521, 0.1995], ["Mg", 0.407, 0.9956, 0.9032], ["O", 0.1449, 0.8751, 0.868], ["O", 0.9143, 0.5854, 0.3722], ["O", 0.7879, 0.1831, 0.4405], ["Mg", 0.3277, 0.9922, 0.3314], ["B", 0.3556, 0.4662, 0.3267], ["O", 0.7183, 0.5957, 0.3386], ["O", 0.2592, 0.4099, 0.6408], ["O", 0.6026, 0.3947, 0.3497], ["Mg", 0.6771, 0.8321, 0.5385], ["O", 0.7175, 0.066, 0.873], ["O", 0.9976, 0.7599, 0.3814], ["B", 0.2573, 0.6043, 0.2486], ["O", 0.0006, 0.3491, 0.2741], ["O", 0.4282, 0.7539, 0.22], ["B", 0.2474, 0.5175, 0.647], ["B", 0.5337, 0.8021, 0.2405], ["B", 0.0354, 0.0455, 0.3507], ["B", 0.4234, 0.8066, 0.4803], ["O", 0.7424, 0.7851, 0.3811], ["O", 0.4809, 0.3514, 0.9677], ["B", 0.4634, 0.1834, 0.3489], ["O", 0.6068, 0.0686, 0.1618], ["B", 0.698, 0.1319, 0.1547], ["B", 0.3, 0.7013, 0.6172], ["O", 0.2507, 0.7322, 0.719], ["B", 0.0432, 0.406, 0.1923], ["O", 0.0028, 0.6526, 0.0387], ["O", 0.819, 0.029, 0.7138], ["B", 0.7358, 0.727, 0.7672], ["B", 0.4919, 0.3751, 0.3227], ["B", 0.6657, 0.4592, 0.8261], ["O", 0.3669, 0.4835, 0.8805], ["O", 0.7442, 0.1852, 0.2495], ["Mg", 0.4541, 0.6012, 0.1561], ["O", 0.6667, 0.3817, 0.9063], ["B", 0.0198, 0.8607, 0.4285], ["O", 0.4414, 0.4653, 0.2481], ["O", 0.9105, 0.6969, 0.543], ["O", 0.9962, 0.1345, 0.3053], ["B", 0.0512, 0.9586, 0.6089], ["O", 0.4395, 0.2046, 0.462], ["B", 0.8123, 0.5379, 0.3602], ["Mg", 0.1485, 0.5861, 0.0314], ["B", 0.1763, 0.3622, 0.0314], ["B", 0.6949, 0.7038, 0.3201], ["B", 0.3223, 0.223, 0.9477], ["O", 0.794, 0.8295, 0.0268], ["B", 0.9489, 0.578, 0.1037], ["O", 0.5529, 0.9075, 0.2511], ["O", 0.9791, 0.9477, 0.3656], ["O", 0.6109, 0.5569, 0.8391], ["O", 0.1788, 0.686, 0.8944], ["O", 0.5101, 0.5411, 0.0095], ["O", 0.148, 0.0399, 0.3841], ["O", 0.3019, 0.9727, 0.0536], ["B", 0.6891, 0.1391, 0.954], ["B", 0.7181, 0.0341, 0.7619], ["O", 0.1479, 0.4359, 0.9562], ["O", 0.3034, 0.0694, 0.4848], ["O", 0.4677, 0.0755, 0.3095], ["O", 0.7947, 0.9419, 0.5297], ["B", 0.5849, 0.3144, 0.9416], ["O", 0.2501, 0.1234, 0.1799], ["O", 0.3613, 0.1328, 0.9999], ["O", 0.2562, 0.702, 0.3046], ["O", 0.4761, 0.2664, 0.279], ["O", 0.7452, 0.7201, 0.6444], ["O", 0.8394, 0.5733, 0.1047], ["O", 0.5646, 0.7132, 0.9568], ["O", 0.5995, 0.2062, 0.9418], ["O", 0.2831, 0.9957, 0.8013], ["B", 0.3981, 0.1244, 0.5403], ["O", 0.1125, 0.9715, 0.7033], ["B", 0.9404, 0.6795, 0.4317], ["O", 0.1298, 0.3454, 0.1362], ["B", 0.1863, 0.9476, 0.7881], ["B", 0.565, 0.6065, 0.9333], ["O", 0.8097, 0.6771, 0.8286], ["O", 0.6243, 0.0074, 0.6982], ["O", 0.2071, 0.804, 0.0461], ["O", 0.3245, 0.2357, 0.8303], ["B", 0.3277, 0.7897, 0.2841], ["O", 0.0292, 0.5083, 0.156], ["O", 0.2606, 0.2908, 0.01], ["O", 0.4663, 0.1068, 0.7718], ["O", 0.293, 0.5933, 0.5802], ["O", 0.1885, 0.553, 0.7455], ["Mg", 0.8488, 0.6863, 0.9857], ["B", 0.2044, 0.6581, 0.7846], ["B", 0.8547, 0.0004, 0.6061], ["O", 0.4789, 0.0502, 0.5769], ["B", 0.3772, 0.1734, 0.7453], ["O", 0.2728, 0.8803, 0.2208], ["B", 0.8037, 0.8917, 0.1124], ["B", 0.7327, 0.4684, 0.6219], ["B", 0.7268, 0.1393, 0.3579], ["O", 0.3525, 0.195, 0.636], ["O", 0.6688, 0.4216, 0.5374], ["O", 0.3631, 0.8484, 0.3877], ["B", 0.2126, 0.1212, 0.4379], ["B", 0.5779, 0.8051, 0.8872], ["O", 0.2797, 0.5886, 0.1371], ["O", 0.611, 0.7172, 0.2387], ["B", 0.6852, 0.4141, 0.4226], ["O", 0.7944, 0.4283, 0.3809], ["Mg", 0.13, 0.2246, 0.2584], ["Mg", 0.7989, 0.9337, 0.3611], ["Mg", 0.2429, 0.4053, 0.8173], ["O", 0.6625, 0.0447, 0.3566], ["B", 0.8254, 0.6506, 0.5986], ["B", 0.4468, 0.4568, 0.9489], ["O", 0.649, 0.7943, 0.7964], ["O", 0.5166, 0.8908, 0.9079], ["Mg", 0.8823, 0.2619, 0.3332], ["B", 0.2999, 0.0834, 0.0893], ["O", 0.9651, 0.0282, 0.5884], ["O", 0.3557, 0.7769, 0.5669], ["O", 0.5317, 0.8012, 0.4852]]}, "run_times": ["r²SCAN and HSE06 on the channel's crystal in our DFT code (8 atoms): 52 s on 16 vCPUs (AMD EPYC).", "melt, quench and vibrations of the glass with PET-MAD, 6 runs (132 atoms): 3,527 to 3,620 s each on 4 vCPUs (AMD EPYC).", "r²SCAN relaxation of the glass in our DFT code, 6 runs (132 atoms): 134 to 739 s each on 16 vCPUs (AMD EPYC, Intel Xeon).", "levels of the glass in our DFT code, once with HSE06 and twice with dielectric-dependent PBE0, 6 runs (132 atoms): 233 to 580 s each on 16 vCPUs (AMD EPYC, Intel Xeon).", "melt and quench of the insulator on the channel with PET-MAD, 10 runs (292 atoms): 1,295 to 1,854 s each on 16 vCPUs (AMD EPYC, Intel Xeon).", "r²SCAN relaxation of the stack in our DFT code, 10 runs (292 atoms): 366 to 967 s each on 16 vCPUs (AMD EPYC, Intel Xeon)."]}